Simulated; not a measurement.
{"formula": "Co15O28", "space_group": "P-1", "property": "electric field gradients and quadrupole couplings", "method": {"name": "r²SCAN+U (U = 2.3 eV on Co)", "program": "dft", "known_error": "In our tests on 74 crystals, none a known magnet or with a U, 83 quadrupole couplings lay typically 10% from the measured ones, but small ones can be far off, and in four salts with nearly degenerate d orbitals Fe's Mössbauer splittings were mostly 1.6 to 3 times too large."}, "notes": ["The gradients are for atoms at rest. Vzz is the tensor's principal value of largest size. A coupling is the size of eQVzz/h, for the isotope's tabulated quadrupole moment Q (Stone, IAEA, INDC(NDS)-0833, 2021). A site's number counts its element's sites in the structure's order.", "The gradients are those of the magnetic state, whose order, uneven filling of the orbitals or slight distortion can give a site a gradient or an asymmetry that the structure's symmetry forbids. Where it makes a site's atoms differ, the largest is given. An NQR line leaves out the hyperfine field of that order, which would split it.", "The remaining notes are on the crystal's structure and ground state.", "In our tests on oxides, the gap in r²SCAN with a U missed measured ones by 0.5 eV on average, and was about as often too wide as too narrow.", "r²SCAN+U can choose the wrong magnetic order, or give one to a crystal that really has none."], "caution": "Some of these results are doubtful; see the notes after them.", "values": {"sites": {"Co1": {"Vzz_1e21_V_per_m2": -11.7, "asymmetry": 0.52, "Vzz_axis": "at 72° to its shortest bond (to O)", "isotope": "59Co", "quadrupole_coupling_size_MHz": 119, "highest_NQR_line_MHz": 24.7}, "Co2": {"Vzz_1e21_V_per_m2": -9.48, "asymmetry": 0.67, "Vzz_axis": "at 64° to its shortest bond (to O)", "isotope": "59Co", "quadrupole_coupling_size_MHz": 96.3, "highest_NQR_line_MHz": 19.7}, "Co3": {"Vzz_1e21_V_per_m2": 12.7, "asymmetry": 0.55, "Vzz_axis": "at 62° to its shortest bond (to O)", "isotope": "59Co", "quadrupole_coupling_size_MHz": 129, "highest_NQR_line_MHz": 26.7}, "Co4": {"Vzz_1e21_V_per_m2": 12.8, "asymmetry": 0.63, "Vzz_axis": "at 59° to its shortest bond (to O)", "isotope": "59Co", "quadrupole_coupling_size_MHz": 130, "highest_NQR_line_MHz": 26.6}, "Co5": {"Vzz_1e21_V_per_m2": 12.6, "asymmetry": 0.5, "Vzz_axis": "at 59° to its shortest bond (to O)", "isotope": "59Co", "quadrupole_coupling_size_MHz": 128, "highest_NQR_line_MHz": 26.7}, "Co6": {"Vzz_1e21_V_per_m2": 12.8, "asymmetry": 0.53, "Vzz_axis": "at 60° to its shortest bond (to O)", "isotope": "59Co", "quadrupole_coupling_size_MHz": 130, "highest_NQR_line_MHz": 27.1}, "Co7": {"Vzz_1e21_V_per_m2": 12.7, "asymmetry": 0.65, "Vzz_axis": "at 60° to its shortest bond (to O)", "isotope": "59Co", "quadrupole_coupling_size_MHz": 129, "highest_NQR_line_MHz": 26.5}, "Co8": {"Vzz_1e21_V_per_m2": -1.61, "asymmetry": 0.38, "Vzz_axis": "at 56° to its shortest bond (to O)", "isotope": "59Co", "quadrupole_coupling_size_MHz": 16.3, "highest_NQR_line_MHz": 3.45}, "Co9": {"Vzz_1e21_V_per_m2": 11.2, "asymmetry": 0.76, "Vzz_axis": "at 61° to its shortest bond (to O)", "isotope": "59Co", "quadrupole_coupling_size_MHz": 114, "highest_NQR_line_MHz": 23.0}, "O1": {"Vzz_1e21_V_per_m2": 2.62, "asymmetry": 0.8, "isotope": "17O", "quadrupole_coupling_size_MHz": 1.62, "highest_NQR_line_MHz": 0.442}, "O2": {"Vzz_1e21_V_per_m2": -2.85, "asymmetry": 0.42, "isotope": "17O", "quadrupole_coupling_size_MHz": 1.76, "highest_NQR_line_MHz": 0.511}, "O3": {"Vzz_1e21_V_per_m2": -4.55, "asymmetry": 0.24, "isotope": "17O", "quadrupole_coupling_size_MHz": 2.82, "highest_NQR_line_MHz": 0.836}, "O4": {"Vzz_1e21_V_per_m2": -2.83, "asymmetry": 0.55, "isotope": "17O", "quadrupole_coupling_size_MHz": 1.75, "highest_NQR_line_MHz": 0.499}, "O5": {"Vzz_1e21_V_per_m2": -3.07, "asymmetry": 0.29, "isotope": "17O", "quadrupole_coupling_size_MHz": 1.9, "highest_NQR_line_MHz": 0.56}, "O6": {"Vzz_1e21_V_per_m2": -3.14, "asymmetry": 0.63, "isotope": "17O", "quadrupole_coupling_size_MHz": 1.94, "highest_NQR_line_MHz": 0.547}, "O7": {"Vzz_1e21_V_per_m2": -2.5, "asymmetry": 0.18, "isotope": "17O", "quadrupole_coupling_size_MHz": 1.55, "highest_NQR_line_MHz": 0.462}, "O8": {"Vzz_1e21_V_per_m2": -2.97, "asymmetry": 0.31, "isotope": "17O", "quadrupole_coupling_size_MHz": 1.84, "highest_NQR_line_MHz": 0.541}, "O9": {"Vzz_1e21_V_per_m2": -4.25, "asymmetry": 0.15, "isotope": "17O", "quadrupole_coupling_size_MHz": 2.63, "highest_NQR_line_MHz": 0.785}, "O10": {"Vzz_1e21_V_per_m2": -5.18, "asymmetry": 0.44, "isotope": "17O", "quadrupole_coupling_size_MHz": 3.21, "highest_NQR_line_MHz": 0.929}, "O11": {"Vzz_1e21_V_per_m2": 4.98, "asymmetry": 0.53, "isotope": "17O", "quadrupole_coupling_size_MHz": 3.08, "highest_NQR_line_MHz": 0.881}, "O12": {"Vzz_1e21_V_per_m2": -4.46, "asymmetry": 0.45, "isotope": "17O", "quadrupole_coupling_size_MHz": 2.76, "highest_NQR_line_MHz": 0.799}, "O13": {"Vzz_1e21_V_per_m2": -3.39, "asymmetry": 0.39, "isotope": "17O", "quadrupole_coupling_size_MHz": 2.1, "highest_NQR_line_MHz": 0.613}, "O14": {"Vzz_1e21_V_per_m2": -2.81, "asymmetry": 0.69, "isotope": "17O", "quadrupole_coupling_size_MHz": 1.74, "highest_NQR_line_MHz": 0.484}}}, "structure": {"cell": {"a": 7.39, "b": 8.167, "c": 8.44, "alpha": 104.95, "beta": 104.64, "gamma": 104.3}, "sites": [["Co", "1a", 0, 0, 0], ["Co", "1c", 0, 0.5, 0], ["Co", "1f", 0.5, 0, 0.5], ["Co", "2i", 0.0829, 0.7233, 0.7841], ["Co", "2i", 0.1419, 0.4275, 0.5703], ["Co", "2i", 0.2123, 0.1411, 0.3556], ["Co", "2i", 0.2958, 0.8648, 0.1409], ["Co", "2i", 0.3651, 0.5762, 0.9266], ["Co", "2i", 0.4263, 0.2868, 0.7141], ["O", "2i", 0.0271, 0.7704, 0.9944], ["O", "2i", 0.0532, 0.9451, 0.7923], ["O", "2i", 0.091, 0.496, 0.7867], ["O", "2i", 0.1247, 0.6539, 0.5736], ["O", "2i", 0.1629, 0.2032, 0.5662], ["O", "2i", 0.185, 0.3638, 0.3597], ["O", "2i", 0.2383, 0.9176, 0.3489], ["O", "2i", 0.2634, 0.0853, 0.1454], ["O", "2i", 0.2993, 0.6335, 0.1337], ["O", "2i", 0.343, 0.8047, 0.9319], ["O", "2i", 0.3758, 0.3461, 0.919], ["O", "2i", 0.405, 0.5077, 0.7117], ["O", "2i", 0.4465, 0.0597, 0.7091], ["O", "2i", 0.4744, 0.223, 0.5015]], "relaxed_in": "r²SCAN+U (U = 2.3 eV on Co)", "starting_structure": "a calculated one from the Materials Project"}, "ground_state": {"method": "r²SCAN+U", "program": "dft", "energy_above_hull_meV_per_atom": 181, "magnetic_order": "antiferromagnetic"}, "notes_on_the_results": {"notes": ["By Löwdin's projections, Co4's d orbitals hold 7.07 electrons, and dxy + dx²−y² − (dxz + dyz)/2 − dz² is +0.34, with z along the axis of Vzz; Co6's d orbitals hold 7.06 electrons, and dxy + dx²−y² − (dxz + dyz)/2 − dz² is +0.34, with z along the axis of Vzz; Co7's d orbitals hold 7.07 electrons, and dxy + dx²−y² − (dxz + dyz)/2 − dz² is +0.34, with z along the axis of Vzz. These counts move charge from anions to cations, so they compare only between sites with like neighbours, and to about 0.03 electron. A positive imbalance makes Vzz more positive, but uneven p orbitals, which aren't counted, often outweigh it.", "Where the asymmetry is near 1, Vzz's sign and axis say little.", "The remaining notes are on the crystal's structure and ground state.", "The electrons with a U may settle in several states, and this is the lowest that a search found in this cell."]}, "run_times": {"this_property": ["r²SCAN+U single point with electric field gradients (86 atoms, 48 k-points, spin-polarised): 28 min on 16 vCPUs (Intel Xeon).", "r²SCAN+U single point (86 atoms, 48 k-points, spin-polarised): 18 min on 32 vCPUs (Intel Xeon).", "Together these used 17 vCPU-hours."]}}